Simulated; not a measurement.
{"formula": "NaNpO4", "space_group": "Cmmm", "property": "orbital make-up of the electronic states", "method": {"name": "r²SCAN, with Löwdin's projections of the states", "program": "our DFT code", "known_error": "In our tests on 61 crystals, our DFT code and VASP agreed within 0.05 eV on a centre and 1 point on a share nine times in ten, but another choice of orbitals often changes a share by 10 to 60% of itself, and typically moves a centre by 0.1 eV, or by 0.3 for an early metal's d and 0.7 for a metal's p."}, "notes": ["Our DFT code projects the states on free atoms' orbitals, made orthogonal by Löwdin's method, and our own script averages over energy, so counts and shares are approximate.", "A shell's centre is the mean energy of the middle 80% of its filled states, over all its element's atoms, and its marks are the means around their 10% and 90% points. Its count includes its share of the bonds, so a formally empty shell has one too.", "What a shell has below the lowest energy that is counted, as in the 2s bands of N, O and F, is left out, so its count can be short.", "Energies are from the valence-band top, and states are counted down to −12 eV. A shell may have gaps between its marks, so its centre is a mean and needn't be a level. Weight in a distant band can pull a mark far out, and the centre too.", "In reality the 5f states of Np are much changed by spin–orbit coupling and by correlation, which are left out, so their figures are only a rough guide.", "The shares of the highest filled and the lowest empty state are means over any states that are degenerate with them. Those within 0.3 eV can differ, since a flatter band nearby can outweigh that state.", "The rest of the states lies in shells that aren't named, such as most elements' outer s, or in no orbital, as between the atoms. Most metals' empty p shells aren't projected on, so their neighbours' counts and shares take in part of that weight.", "The d shell of Np is wide enough to take in part of the neighbours' states, so its weight in the filled states can be too high.", "The remaining notes are on the crystal's structure and ground state.", "Where empty 5f levels set the gap, that in r²SCAN can be far narrower than a hybrid functional's, and we haven't tested it against measurement.", "With spin–orbit coupling a gap in r²SCAN is usually too narrow, so it needn't be nearer the real one than the gap without."], "values": {"filled_shells": {"Np 6d": {"electrons_per_atom": 1.7, "centre_eV": -3.5, "lower_mark_eV": -4.3, "upper_mark_eV": -1.9}, "Np 5f": {"electrons_per_atom": 3.6, "centre_eV": -2.14, "lower_mark_eV": -3.4, "upper_mark_eV": -0.7}, "O 2p": {"electrons_per_atom": 4.4, "centre_eV": -2.36, "lower_mark_eV": -4.0, "upper_mark_eV": -0.6}}, "shares_within_0.3_eV_of_the_valence_band_top_percent": {"O 2p": 73, "Np 5f": 19, "the rest": 7}, "shares_within_0.3_eV_of_the_conduction_band_bottom_percent": {"Np 5f": 95, "O 2p": 4}, "shares_of_the_highest_filled_state_percent": {"O 2p": 67, "Np 5f": 25, "the rest": 8}, "shares_of_the_lowest_empty_state_percent": {"Np 5f": 92, "O 2p": 8, "the rest": 1}}, "structure": {"cell": {"a": 6.868, "b": 7.188, "c": 3.461}, "sites": [["Na", "2a", 0, 0, 0], ["Np", "2c", 0.5, 0, 0.5], ["O", "4h", 0.2353, 0, 0.5], ["O", "4i", 0, 0.3272, 0]], "relaxed_in": "r²SCAN", "starting_structure": "a calculated one from the Alexandria database"}, "ground_state": {"method": "r²SCAN", "program": "our DFT code", "energy_above_hull_meV_per_atom": 68, "magnetic_order": "none"}, "run_times": {"this_property": ["Our DFT code, r²SCAN single point with density of states (6 atoms, 175 k-points, 1,936-point k-mesh for the density of states): 23 s on 4 vCPUs (Intel Xeon)."]}}